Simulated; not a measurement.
{"formula": "Ba6HfO8", "space_group": "Fm-3m", "property": "Bader charges", "method": {"name": "r²SCAN, with Bader's analysis of the density", "program": "our DFT code", "known_error": "In our tests on over 100 crystals, our DFT code's and VASP's mean charges of an element differed by 0.01 e in the median, and by about 0.3 e at most, in perchlorates, where our DFT code's match a calculation with all the electrons."}, "notes": ["A Bader charge is not an oxidation state: in a salt it's usually smaller, and in an alloy it also counts how the atoms share the space.", "Our own script averages the atoms' charges, and gives any maximum of the density on a bond between two like atoms of a non-metal or metalloid to those atoms.", "The values leave out spin–orbit coupling.", "The remaining notes are on the crystal's structure and ground state.", "The gap in r²SCAN is typically 20 to 30% too narrow, by our tests."], "values": {"mean_charges_e": {"Ba": 1.51, "Hf": 2.63, "O": -1.46}, "mean_basin_volumes_Å3": {"Ba": 25.5, "Hf": 10.5, "O": 17.3}}, "structure": {"cell": {"a": 10.761}, "sites": [["Ba", "24d", 0, 0.25, 0.25], ["Hf", "4a", 0, 0, 0], ["O", "8c", 0.25, 0.25, 0.25], ["O", "24e", 0.1992, 0, 0]], "relaxed_in": "r²SCAN", "starting_structure": "a calculated one from the Alexandria database"}, "ground_state": {"method": "r²SCAN", "program": "our DFT code", "energy_above_hull_meV_per_atom": 67, "magnetic_order": "none"}, "notes_on_the_results": {"notes": ["The basins leave out 3% of the cell, where the density is under 0.001 electrons per bohr³."]}, "run_times": {"this_property": ["Our DFT code, r²SCAN single point with Bader charges (15 atoms, 5×5×5 k-mesh): 9 s on 4 vCPUs (AMD EPYC)."]}}